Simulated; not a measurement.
{"formula": "CuTa2F12", "space_group": "P-1", "property": "magnetic ordering temperature, exchange couplings and magnons", "method": {"name": "r²SCAN+U+rVV10 (U = 3 eV on Cu) fit to collinear orders' energies, with a classical Monte Carlo", "program": "The DFT code and UppASD 6.0.2", "known_error": "Our tests had too few crystals with such spins to give its error."}, "notes": ["These values belong to the calculated collinear order, which may well not be the real one, and another order would have others.", "The couplings are from the energies of collinear orders, with the relaxed crystal held. 14 runs were made, in cells of up to 30 atoms. The k-meshes have 24 to 36 points.", "The Curie–Weiss temperature is much rougher than an ordering temperature, and can have the wrong sign where couplings compete.", "With the same couplings, quantum spins S would have mean-field and Curie–Weiss temperatures (S + 1)/S times as large as these classical ones.", "With a U the couplings and magnons may still be too strong. Classical spins order too low, which can hide that in the temperature.", "The values leave out spin–orbit coupling.", "The remaining notes are on the crystal's structure and ground state.", "In our tests on five chlorides and bromides, the gap in r²SCAN with a U was up to 1.5 eV too narrow. We have tested no fluoride, whose gap may be several eV too narrow.", "r²SCAN+U+rVV10 can choose the wrong magnetic order, or give one to a crystal that really has none."], "caution": "Some of these results are doubtful; see the notes after them.", "structure": {"cell": {"a": 4.931, "b": 5.32, "c": 8.69, "alpha": 74.84, "beta": 88.76, "gamma": 63.41}, "sites": [["Cu", "1a", 0, 0, 0], ["Ta", "2i", 0.2251, 0.5144, 0.7284], ["F", "2i", 0.1937, 0.2582, 0.2823], ["F", "2i", 0.1877, 0.247, 0.9333], ["F", "2i", 0.1935, 0.2604, 0.6278], ["F", "2i", 0.2564, 0.737, 0.8715], ["F", "2i", 0.2928, 0.7434, 0.5485], ["F", "2i", 0.3449, 0.73, 0.2019]], "relaxed_in": "r²SCAN+U+rVV10 (U = 3 eV on Cu)", "starting_structure": "a guess, made by putting other elements into another crystal's structure, and relaxing or resizing it with learned potentials"}, "values": {"curie_temperature_K": null}, "ground_state": {"method": "r²SCAN+U+rVV10", "program": "dft", "energy_above_hull_meV_per_atom": 0, "magnetic_order": "ferromagnetic", "kind_of_order_is_decided_in_this_method": false}, "notes_on_the_results": {"notes": ["Without a U, this fit gave KCuF₃ five times its measured temperature, so with spins on Cu none of the figures below is given as a value.", "They are fitted to E = −Σ J e·e over pairs of unit vectors, so a positive J favours parallel spins. There are 6 couplings, out to 9.1 Å, which take in those of longer bonds. Of the couplings, 3 are too small to tell from none, and taken as none. The fit has no separate term for 2 bonds within that reach. The fit misses the energies by 0.00 meV per spin, where those energies span 0.08 meV per spin. The spins are Cu 1.0 μB, by the orders' net moments.", "The chief couplings in meV, each with the first atom's number of such neighbours: Cu–Cu +0.01 (2 at 4.93 Å), +0.03 (2 at 5.32 Å), +0.01 (2 at 5.40 Å).", "All of one atom's couplings add up to: Cu +0.09 meV.", "In the model this order is stable against every small turn, so no spiral, canting or other order lies lower.", "In a classical Monte Carlo (UppASD) it orders at 0.13 K, against 0.33 K in mean field. In one direction its order has next to no stiffness, since its layers or chains are hardly coupled or since couplings cancel, and a lone layer or chain of such spins never quite orders. So the Monte Carlo's figure is only an estimate: the temperature at which the order spreads across the finite sample that was simulated, or across one of its layers. Whether and where the real crystal orders would depend on its anisotropy and on quantum fluctuations, which are left out. The Curie–Weiss temperature is +0.33 K.", "Magnons, by UppASD's linear spin-wave theory without anisotropy: their band is 0.30 meV wide, and some spins twist almost freely, at least in one direction, so no stiffness is given for the long waves.", "The remaining notes are on the crystal's structure and ground state.", "The magnetic order is undecided, since the lowest states are too close to rank with confidence."]}, "run_times": {"this_property": ["r²SCAN+U+rVV10 single point, 14 runs (30 atoms, spin-polarised): from 13 s (24 k-points) to 20 s (30 k-points) on 16 vCPUs (AMD EPYC), summing to 3.9 min.", "UppASD, classical Heisenberg Monte Carlo temperature scan with the model's ground state and spin waves (1 spin and 3 couplings per cell, supercells of some thousands of spins): 23 s on 16 vCPUs (AMD EPYC).", "Together these used 69 vCPU-minutes."]}}